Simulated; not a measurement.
{"formula": "AgO", "space_group": "P2_1/c", "property": "Seebeck coefficient against doping and temperature", "of": {"carriers": "electrons"}, "method": {"name": "Boltzmann equation at a constant relaxation time, on r²SCAN's bands with spin–orbit coupling", "program": "The DFT code and BoltzTraP2 26.3.1", "known_error": "In our tests on 18 doped crystals with gaps under 1 eV in r²SCAN, it missed 76 measured coefficients by 24 μV/K in the median, and nine in ten by under 100."}, "notes": ["BoltzTraP2 interpolated the bands from 633 k-points that symmetry leaves distinct, and misses further points near the edges by about 1 meV.", "The undoped values hang on the gap, and the coefficient above all on the assumption that electrons and holes have the same relaxation time.", "Each mass is that of one parabolic band with as many electrons and the same conductivity or Seebeck coefficient. Those are of the electrons alone, and count the undoped crystal's own among them.", "The values without an axis are for grains of all orientations side by side. In so low a symmetry the axes are the conductivity's principal ones, which are found anew at each doping and temperature.", "While one sign of carrier conducts, the coefficient depends on how the relaxation time changes with energy, and not on its length. The second set of values has scattering in proportion to the density of states, which in doped crystals missed measurements by more, nearly always falling short, and sometimes had the wrong sign.", "Doping only moves the Fermi level in the static crystal's bands, which is crude at 10²¹ per cm³. Phonon drag and polarons are left out, and whether the crystal can be so doped or so heated isn't calculated."], "caution": "Some of these results are doubtful; see the notes after them.", "values": {"net_doping_per_cm3": [1e+18, 1e+19, 1e+20, 1e+21], "seebeck_coefficient_microvolt_per_K": {"300 K": [-200, -328, -210, -70], "600 K": [-95, -110, -199, -120], "900 K": [-65, -70, -106, -142]}, "seebeck_coefficient_with_scattering_by_density_of_states_microvolt_per_K": {"300 K": [-259, -283, -142, -54], "600 K": [-146, -153, -182, -89], "900 K": [-115, -117, -132, -109]}, "seebeck_coefficient_by_axis_microvolt_per_K": {"best conducting": {"300 K": [-379, -372, -214, -68], "600 K": [-228, -234, -248, -116], "900 K": [-164, -167, -183, -142]}, "second": {"300 K": [4, -255, -208, -74], "600 K": [52, 34, -120, -130], "900 K": [45, 40, -8, -147]}, "third": {"300 K": [86, -200, -188, -76], "600 K": [115, 99, -63, -126], "900 K": [93, 89, 44, -133]}}, "conductivity_over_relaxation_time_1e18_per_ohm_m_s": {"300 K": [0.29, 0.55, 4.4, 37], "600 K": [3.8, 3.9, 5.6, 35], "900 K": [11, 11, 12, 34]}, "conductivity_over_relaxation_time_by_axis_1e18_per_ohm_m_s": {"best conducting": {"300 K": [0.51, 1.1, 9.5, 82], "600 K": [6.5, 6.8, 12, 77], "900 K": [19, 19, 22, 72]}, "second": {"300 K": [0.19, 0.28, 2.0, 17], "600 K": [2.6, 2.6, 3.1, 17], "900 K": [7.9, 7.8, 7.9, 18]}, "third": {"300 K": [0.18, 0.24, 1.6, 11], "600 K": [2.3, 2.3, 2.4, 11], "900 K": [6.5, 6.4, 6.2, 12]}}, "undoped_seebeck_coefficient_microvolt_per_K": {"300 K": -166, "600 K": -93, "900 K": -65}, "undoped_seebeck_coefficient_with_scattering_by_density_of_states_microvolt_per_K": {"300 K": -246, "600 K": -145, "900 K": -114}, "undoped_seebeck_coefficient_by_axis_microvolt_per_K": {"best conducting": {"300 K": -371, "600 K": -227, "900 K": -164}, "second": {"300 K": 49, "600 K": 55, "900 K": 46}, "third": {"300 K": 129, "600 K": 117, "900 K": 93}}, "undoped_conductivity_over_relaxation_time_1e18_per_ohm_m_s": {"300 K": 0.28, "600 K": 3.8, "900 K": 11}, "undoped_conductivity_over_relaxation_time_by_axis_1e18_per_ohm_m_s": {"best conducting": {"300 K": 0.46, "600 K": 6.5, "900 K": 19}, "second": {"300 K": 0.19, "600 K": 2.6, "900 K": 7.9}, "third": {"300 K": 0.18, "600 K": 2.3, "900 K": 6.5}}, "undoped_carriers_of_each_sign_per_cm3": {"300 K": 4.2e+18, "600 K": 6.5e+19, "900 K": 2.1e+20}, "fermi_level_above_the_conduction_band_bottom_eV": {"300 K": [-0.07, -0.05, 0.02, 0.14], "600 K": [-0.06, -0.06, -0.03, 0.13], "900 K": [-0.06, -0.06, -0.04, 0.1]}, "conductivity_mass_in_electron_masses": {"300 K": [0.62, 0.62, 0.65, 0.77], "600 K": [0.72, 0.72, 0.73, 0.8], "900 K": [0.81, 0.81, 0.81, 0.87]}, "seebeck_mass_in_electron_masses": {"300 K": [2.2, 2.2, 2.3, 2.4], "600 K": [2.3, 2.3, 2.3, 2.3], "900 K": [2.2, 2.2, 2.2, 2.1]}, "highest_power_factor_over_relaxation_time_1e10_W_per_m_K2_s": {"300 K": 23, "600 K": 52, "900 K": 68}, "doping_at_that_power_factor_per_cm3": {"300 K": 3e+20, "600 K": 7e+20, "900 K": 1e+21}, "seebeck_coefficient_at_that_power_factor_microvolt_per_K": {"300 K": -130, "600 K": -145, "900 K": -142}, "gap_of_these_bands_eV": 0.16}, "structure": {"cell": {"a": 5.797, "b": 3.53, "c": 5.535, "beta": 107.13}, "sites": [["Ag", "2a", 0, 0, 0], ["Ag", "2d", 0.5, 0, 0.5], ["O", "4e", 0.2068, 0.1684, 0.7803]], "relaxed_in": "r²SCAN", "starting_structure": "a measured one from the Crystallography Open Database"}, "ground_state": {"method": "r²SCAN", "program": "dft", "energy_above_hull_meV_per_atom": 0, "magnetic_order": "none"}, "notes_on_the_results": {"notes": ["The undoped crystal's own electrons and holes change the coefficient by 10 μV/K or more up to 10¹⁹ per cm³ at 300 K, up to 10²⁰ at 600 K and up to 10²¹ at 900 K, and the second set's often at heavier doping and lower temperature too. Those values hang on the gap, and on giving electrons and holes the same relaxation time. r²SCAN usually makes a gap too narrow. HSE06 gives these bands a gap of 0.84 eV.", "The bands have a gap of 0.16 eV, against a gap of 0.16 eV without spin–orbit coupling.", "Within 0.3 eV of their bottom, the conduction bands have minima at a point near k = (0.26, 0.15, −0.35) (4 valleys). Here k is in the reciprocal axes of the conventional cell. Valleys with a barrier of under 15 meV between them count as one.", "The highest power factor is sought among the dopings of 10¹⁷ to 10²¹ per cm³ that give the coefficient the carriers' own sign, and leave the Fermi level within 0.5 eV of the gap. At 900 K it is still rising at one of those limits.", "The remaining notes are on the crystal's structure and ground state.", "In r²SCAN, a gap as narrow as this crystal's is often half the real one, or less."]}, "run_times": {"this_property": ["r²SCAN+SOC single point with band energies, 3 runs (8 atoms, 160 k-points): from 13 s (bands at 100 k-points) to 22 s (bands at 301 k-points) on 16 vCPUs (AMD EPYC), summing to 56 s.", "BoltzTraP2, band interpolation and Boltzmann transport (8 atoms, 5 bands, 633 irreducible k-points): 7 s on 4 vCPUs (AMD EPYC).", "BoltzTraP2, band interpolation and search for valleys (8 atoms, 5 bands, 633 irreducible k-points): 6 s on 4 vCPUs (AMD EPYC).", "Together these used 16 vCPU-minutes."]}}